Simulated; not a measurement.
{"formula": "Th(SO4)2·9H2O", "space_group": "P2_1/m", "property": "relaxed structure and formation energy", "method": {"name": "r²SCAN+rVV10", "program": "our DFT code", "known_error": "On molecular and organic crystals with hydrogen in our tests, none with a Hubbard U, it put 14 formation energies 0.1 eV per atom below their measured enthalpies, and made volumes 5% too small, on average. Its competing phases and elements may have used any of our builds. Put on one zero, their energies agreed within 0.13 meV per atom in nine of ten, but about one magnetic run in fifty ended in another state."}, "notes": ["The values with spin–orbit coupling rest on a further run, with no atom moved. All the others leave it out. In our tests on ThN and ThTe, the coupling raised the formation energy by 0.01 eV per atom in our DFT code, but by 0.06 and 0.03 in VASP.", "The hull is built from a list of measured and predicted phases of these elements, in the same method. Most of those were relaxed by a learned potential and then loosely by DFT, which in a few left the potential's cell as it was.", "In our tests the cohesive energies of Th to Cm missed by up to 1 eV per atom.", "The formation energy leaves out zero-point energy, which matters with so much hydrogen.", "The cohesive energy is relative to free atoms, and not to free molecules.", "A label such as H1 counts that element's sites, in the structure's order.", "The formation energy is relative to fcc Th, H₂ molecules, orthorhombic S₈ and O₂ molecules.", "Our list of phases has no other structure of this formula, so none was compared.", "Thorium has no stable isotope, so this crystal is radioactive.", "In a crystal of molecules, the gap in r²SCAN+rVV10 was typically 35 to 45% narrower than by G₀W₀ in our tests."], "values": {"formation_energy_eV_per_atom": -1.431, "energy_above_hull_meV_per_atom": 0, "cohesive_energy_eV_per_atom": 4.14, "band_gap_eV": 5.7, "gap_is_direct": true, "least_direct_gap_eV": 5.7, "density_g_per_cm3": 2.85, "volume_Å3_per_atom": 9.0, "magnetic_order": "none", "formation_energy_with_spin_orbit_eV_per_atom": -1.431, "band_gap_with_spin_orbit_eV": 5.62, "least_direct_gap_with_spin_orbit_eV": 5.62, "dimensions_of_bonding": 0, "is_polar": false, "nearest_neighbours_Å": {"H–O": 0.97, "S–O": 1.48, "Th–O": 2.41}, "neighbours": {"Th": "9 O at 2.41 to 2.51 Å", "H1, H3, H4, H5, H7, H8 and H9": "1 O at 0.97 to 0.98 Å, facing 1 O at 1.75 to 1.93 Å (O–H···O 150 to 171°)", "H2 and H6": "1 O at 0.98 to 1.01 Å, facing 1 O at 1.55 to 1.74 Å (O–H···O 173 to 178°)", "S": "4 O (3 at 1.48 and 1 at 1.49 Å)", "O1, O2, O3, O4 and O5": "2 H at 0.98 to 1.01 Å (106 to 108° apart) and 1 Th at 2.42 to 2.51 Å", "O6": "2 H at 0.97 Å (105° apart)", "O7, O8 and O10": "1 S at 1.48 Å", "O9": "1 S at 1.49 Å and 1 Th at 2.41 Å"}, "lowest_mixture_of_other_formulas": [{"formula": "H2O", "space_group": "R-3", "share_of_atoms": 0.711, "formation_energy_eV_per_atom": -1.067, "structure_is_from": "the Materials Project"}, {"formula": "Th(SO4)2", "space_group": "P2_1/c", "share_of_atoms": 0.289, "formation_energy_eV_per_atom": -2.296, "structure_is_by_analogy": true}], "energy_above_that_mixture_meV_per_atom": -8}, "measured": ["Measured at 298 K: a = 7.249 Å, b = 12.180 Å, c = 8.062 Å and β = 98.25° (Albrecht et al., Journal of Solid State Chemistry, 2011; COD 1563215). The relaxed volume is 2.9% smaller. In the measured cell, the relaxed fractional coordinates put every atom but H within 0.27 Å of its measured place, and every H within 0.88 Å. A measured place of H is often rough, above all where it was found with X-rays, which hardly see H and put it too near the atom that it is bonded to.", "Measured on Th(SO4)2(H2O)9 (monoclinic): density 2.8 g/cm³.", "Measured on Th(SO4)2(H2O)9 (monoclinic): density 2770 kg/m³ (298 K).", "Measured on Th(SO4)2(H2O)9 (phase not stated): density 2.8 g/cm³ (monoclinic).", "Measured: volume 9.27 Å³/atom (298 K, diffraction)."], "structure": {"cell": {"a": 7.271, "b": 12.293, "c": 7.775, "beta": 100.03}, "sites": [["Th", "2e", 0.2385, 0.25, 0.2135], ["H", "4f", 0.0309, 0.6056, 0.6057], ["H", "4f", -0.001, 0.1198, 0.9051], ["H", "4f", 0.2058, 0.6231, 0.3547], ["H", "4f", 0.169, 0.0576, 0.4596], ["H", "4f", 0.1869, 0.6853, 0.8795], ["H", "4f", 0.1841, 0.0506, 0.9694], ["H", "4f", 0.3031, 0.5986, 0.1996], ["H", "4f", 0.4361, 0.1862, 0.5835], ["H", "4f", 0.4438, 0.1861, 0.9156], ["S", "4f", 0.3843, 0.5309, 0.7433], ["O", "2e", 0.4406, 0.25, 0.5089], ["O", "2e", 0.4516, 0.25, 0.9918], ["O", "2e", 0.891, 0.25, 0.1522], ["O", "4f", 0.1027, 0.1204, 0.4003], ["O", "4f", 0.1164, 0.1161, -0.0053], ["O", "4f", 0.1862, 0.6241, 0.2285], ["O", "4f", 0.2518, 0.5578, 0.5813], ["O", "4f", 0.3011, 0.5593, 0.8975], ["O", "4f", 0.44, 0.0935, 0.2538], ["O", "4f", 0.4291, 0.0863, 0.745]], "relaxed_in": "r²SCAN+rVV10", "before_relaxation": {"source": "a measured one from the Crystallography Open Database", "space_group": "P2_1/m", "cell": {"a": 7.249, "b": 12.18, "c": 8.062, "beta": 98.25}, "sites": [["Th", "2e", 0.2388, 0.25, 0.2197], ["H", "4f", 0.022, 0.608, 0.598], ["H", "4f", 0.03, 0.124, 0.931], ["H", "4f", 0.118, 0.669, 0.313], ["H", "4f", 0.158, 0.065, 0.458], ["H", "4f", 0.174, 0.693, 0.866], ["H", "4f", 0.192, 0.061, 0.981], ["H", "4f", 0.246, 0.589, 0.253], ["H", "4f", 0.448, 0.195, 0.569], ["H", "4f", 0.448, 0.198, 0.93], ["S", "4f", 0.394, 0.5265, 0.7396], ["O", "2e", 0.4198, 0.25, 0.5055], ["O", "2e", 0.4513, 0.25, 0.9999], ["O", "2e", 0.8925, 0.25, 0.1507], ["O", "4f", 0.093, 0.1185, 0.3962], ["O", "4f", 0.1222, 0.1139, 0.0069], ["O", "4f", 0.1599, 0.6353, 0.2403], ["O", "4f", 0.2692, 0.5481, 0.5835], ["O", "4f", 0.3028, 0.5563, 0.8843], ["O", "4f", 0.4354, 0.0944, 0.2574], ["O", "4f", 0.4496, 0.0894, 0.7486]]}}, "notes_on_the_results": {"notes": ["DFT reaches this structure both by itself and after a learned potential has taken the relaxation's first steps. No distortion of lower symmetry was looked for, except any that an order of spins or orbitals brings, so the crystal may be unstable against one.", "Through its 9 O, Th shares corners with 2 S. Through its 4 O, S shares a corner with 1 Th.", "The strongest bonds, judged by their lengths, form separate ThH₁₄S₂O₁₅ and H₂O groups, and the shortest contact between those is H–O at 1.55 Å. Between atoms other than H it is O–O at 2.56 Å.", "No moments survive from a start with parallel spins.", "The band gap is direct, at a point near k = (0.39, 0, −0.13). The conduction bands are as low at the zone-boundary point k = (0.5, 0, 0), to within 0.01 eV. Here k is in the reciprocal axes of the conventional cell."]}, "run_times": {"relaxation_and_ground_state": ["The learned potential PET-MAD, first guess at the structure, which DFT may not use (76 atoms): 51 s on 4 vCPUs (AMD EPYC).", "Our DFT code, r²SCAN+rVV10 single point, 3 runs (76 atoms): from 7 s (8 k-points) to 13 s (16 k-points, spin-polarised) on 16 vCPUs (AMD EPYC), summing to 32 s.", "Our DFT code, r²SCAN+rVV10 relaxation, 3 runs (76 atoms): from 21 s (12 k-points, 10 steps) to 30 s (60 k-points, 2 steps) on 16 vCPUs (AMD EPYC), summing to 72 s.", "Our DFT code, r²SCAN+rVV10 single point with band energies, 2 runs (76 atoms, 20 k-points): 29 s (bands at 69 k-points) and 38 s (bands at 34 k-points) on 16 vCPUs.", "Our DFT code, r²SCAN+rVV10+SOC single point with band energies (76 atoms, 8 k-points, bands at 14 k-points): 32 s on 16 vCPUs (AMD EPYC).", "Together these used 58 vCPU-minutes."]}}